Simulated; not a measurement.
{"step": "AlH(Me-amd)* → Al(Me-amd)* + H*", "abbreviations": {"Me-amd": "N,N'-dimethylacetamidinate, C4H9N2"}, "face": "CoAl(110)", "about": "Part of a network of reactions for the thermal atomic layer deposition of CoAl on itself. The slab was cut from the crystal at rev-vdW-DF2's lattice (a = 2.839 Å), and is 6.2 Å thick, with its lowest 50% of atoms held and Al and Co outermost. It's the face that NiAl and RhAl have lowest in rev-vdW-DF2, and its surface energy is 5% above that of CoAl's own lowest, (210), at the middle of the film's range of chemical potentials. In rev-vdW-DF2's tests of this slab with Cl, CO and an adatom, a finer k-mesh than the energies' moved an energy of adsorption by up to 0.02 eV (0.8%), a wider cell (where the site was the same) by 0.006 eV (0.3%), and more held layers by 0.04 eV (1.9%), where the percentages are of those energies' mean size. The clean slab has no moment in rev-vdW-DF2, but r²SCAN+rVV10 has a magnetic state that is 41 meV an atom lower, which isn't used.", "method": "Plane-wave PAW DFT in our DFT code. rev-vdW-DF2 made the structures and vibrations, from starts that learned potentials proposed, and r²SCAN+rVV10, optB88-vdW and RPBE are single points on those structures. optB88-vdW is close kin to rev-vdW-DF2, so their agreement shows little, and RPBE has no dispersion, so it binds large fragments too weakly. A star marks what is adsorbed. Each fragment is alone in its cell on a clean face, where a film that grows is crowded and rough. Energies are electronic, with no zero-point energy unless they say so. The slab is Al32Co32, with its lowest 32 atoms held, in a cell of 0.91 nm² by 25 Å, with a dipole correction. Its k-mesh is 2×2 shifted for structures and 3×3 shifted for energies, which are extrapolated from a Gaussian smearing of 0.2 eV. Each energy had a search for lower electronic states. rev-vdW-DF2's also tested for a magnet, and the other methods have spin only where it found one. Wavenumbers are with the slab held still, so by the reduced mass the stretch of a bond to one of its atoms is too low, by up to about half where that atom is much the lighter. Reactants and products are each at their lowest found, and apart, from runs that aren't among those timed here. Atoms count as bonded within 1.22 times the sum of their covalent radii plus 0.1 Å, and hollows of different stacking aren't told apart.", "search": "The learned potential PET-MAD began 18 scans and 40 guesses with the bonds half made, and refined the lowest, which it also tried at 24 other places. Another learned potential climbed from 32 copies of the lowest tops. DFT tried 2 of the lowest paths, and a lower one may exist. Moves between sites and conformers are taken to be faster than the step. One calculator jumped between all these structures, which is the likely cause of any warning on its trajectory's energy.", "known_errors": ["Against 15 barriers of small molecules on Ru, Rh, Ir and NiAl, derived from measurements (three are those of functionals that match molecular beams, one of them RPBE), the mean absolute error was 0.41 eV (46% of the mean size) in rev-vdW-DF2, 0.50 (55%) in r²SCAN+rVV10, 0.35 (39%) in optB88-vdW and 0.16 (18%) in RPBE. On average rev-vdW-DF2 put the 7 from the gas 0.56 eV (77%) too low, the 5 splittings on the surface 0.29 eV (31%) too low and the 3 recombinations 0.28 eV (22%) too high. In rev-vdW-DF2, 29 differences between them of over 0.2 eV (0.87 on average) were 58% off, and 86% had the right sign. So rev-vdW-DF2 missed our pass mark (0.2 eV and 25%, with differences under 50% off and 85% right in sign). RPBE met it. Trends between faces are barely tested. No measured case had a halogen, a precursor or a large ligand, or was on Mo or a silicide.", "In all 26 whole reactions that were checked against tabulated enthalpies (of metal halides, carbonyls and RuO₄), all four methods put the way from the gaseous precursor to the film too far uphill, by a mean 1.6 to 1.9 eV a molecule (47% to 57% of the mean size). Their spread doesn't show this error, and how it's shared among the steps is unknown.", "A random 162 steps were searched again on PET-MAD alone, about three times as hard and from another seed. In rev-vdW-DF2 its top was over 0.1 eV lower (about 14% of a typical barrier) in 24, and that much higher in 11. Only 10 of the lower ones were converged saddles that lead to the products, and those were at most 0.5 eV lower.", "As a test of the program alone, VASP made r²SCAN+rVV10 single points on the same structures for 1099 steps of smaller fragments without spin. Its barriers differed from our DFT code's by a mean 0.004 eV (0.6% of their mean size), and by at most 0.03."], "outcome": "The top is a saddle that was converged on DFT's forces, with a negative curvature along its mode. DFT relaxations from its two sides gave the structures before and after it. Those could stop at 0.05 eV/Å, so either may be a shelf and no true minimum.", "top_above_the_reactants_eV": {"rev-vdW-DF2": 0.05, "r²SCAN+rVV10": 0.07, "optB88-vdW": 0.07, "RPBE": 0.06, "range": "0.02 eV, of values near zero (0.02 eV without RPBE)"}, "reaction_energy_eV": {"rev-vdW-DF2": -0.08, "r²SCAN+rVV10": -0.04, "optB88-vdW": -0.05, "RPBE": -0.07, "range": "0.04 eV, of values near zero (0.04 eV without RPBE)", "signs": "agree"}, "rates": {"about": "By transition-state theory, at kT/h over the highest in free energy of the top and the two sides, with no tunnelling, diffusion or count of equivalent paths. Where two fragments meet, a constant is per site, and is to be multiplied by both coverages. The adsorbate's atoms vibrate harmonically on a rigid slab, with imaginary modes and those under 50 cm⁻¹ raised to that, which understates the entropy of what is loosely bound.", "°C": [200, 300, 400], "forward": "In every method its free energy only falls, so it's at the theory's ceiling of kT/h, about 1e13 per s.", "backward": {"rev-vdW-DF2_zero_point_change_to_the_top_eV": -0.03, "rev-vdW-DF2_prefactor_over_the_top_at_300_°C_per_s": "1.5e+13", "log10_rate_constant_per_s": {"rev-vdW-DF2": [11.9, 12.2, 12.4], "r²SCAN+rVV10": [12.3, 12.5, 12.6], "optB88-vdW": [12.2, 12.4, 12.6], "RPBE": [12.0, 12.2, 12.4], "range": [0.4, 0.3, 0.2], "range_without_RPBE": [0.4, 0.3, 0.2]}}}, "in_rev-vdW-DF2": {"apart": {"AlH(Me-amd)*": "Al to 2 Al and 2 Co; H to 1 Co", "Al(Me-amd)*": "Al to 2 Al and 2 Co", "H*": "H to 2 Co"}, "along_the_path": {"before": {"eV_against_the_top_on_the_structures_mesh": -0.04, "parting_Al1–H17_Å": 1.96, "bonded": "Al to 2 Al and 2 Co; H to 1 Co"}, "top": {"eV_against_the_top_on_the_structures_mesh": 0.0, "parting_Al1–H17_Å": 2.35, "bonded": "Al to 2 Al and 2 Co; H to 1 Co"}, "after": {"eV_against_the_top_on_the_structures_mesh": -0.13, "parting_Al1–H17_Å": 3.04, "bonded": "Al to 2 Al and 2 Co; H to 2 Co"}}, "at_the_top": {"bonds_to_the_slab_Å": {"Al1–Co(s)": [2.38, 2.39], "Al1–Al(s)": [2.81, 2.81], "H17–Co(s)": [1.54]}, "own_bonds_Å": {"Al1–N6": 1.93, "C2–N6": 1.45, "Al1–C7": 2.36, "N6–C7": 1.34, "C7–C8": 1.5, "Al1–N12": 1.94, "C7–N12": 1.34, "N12–C13": 1.45}, "bader_charge_e": 0.75, "bader_charges_e": {"Al1": 1.91, "C2": 0.37, "N6": -1.37, "C7": 0.98, "C8": 0.01, "N12": -1.36, "C13": 0.37}, "work_function_eV": {"clean": 5.0, "with_it": 3.32}, "d_band_centre_of_the_bonded_atoms_when_clean_eV": -0.72, "largest_move_of_a_slab_atom_Å": 0.12, "wavenumbers_cm-1": "416i 47i 25 38 41 78 89 107 118 133 146 165 193 216 260 281 328 506 553 578 586 798 934 1009 1063 1086 1105 1125 1139 1251 1346 1384 1403 1416 1427 1441 1441 1444 1446 1498 1512 1728 2888 2894 2935 2940 2952 2991 2996 3017 3050", "structure_Å": "Al1 0.00 0.00 1.80; C2 1.80 -1.67 3.88; H3 2.27 -2.16 3.02; H4 1.32 -2.45 4.49; H5 2.61 -1.20 4.48; N6 0.86 -0.69 3.39; C7 0.11 0.12 4.16; C8 0.20 0.21 5.64; H9 0.57 -0.72 6.08; H10 -0.78 0.45 6.08; H11 0.89 1.02 5.92; N12 -0.72 0.84 3.39; C13 -1.58 1.89 3.88; H14 -1.01 2.70 4.38; H15 -2.34 1.52 4.58; H16 -2.11 2.34 3.02; H17 1.19 1.94 1.21; Al(s) -1.69 1.19 -0.10; Al(s) 1.69 -1.19 -0.10; Co(s) 0.85 1.19 -0.09; Co(s) -0.79 -1.11 -0.14"}}, "run_times": ["a search for a fragment's poses with the learned potential PET-MAD (81 atoms): 571 s on 16 vCPUs (Intel Xeon).", "a search for a step's saddles with the learned potential PET-MAD (81 atoms): 854 s on 16 vCPUs (AMD EPYC).", "rev-vdW-DF2 search for a saddle and its ends in our DFT code, with the learned potential PET-MAD choosing the steps, 2 runs (81 atoms): 216 to 345 s each on 16 vCPUs (AMD EPYC).", "rev-vdW-DF2 relaxation of a slab in our DFT code (64 atoms): 17 s on 16 vCPUs (AMD EPYC).", "rev-vdW-DF2 single point on a slab in our DFT code, with a search for lower electronic states, 3 runs (64 to 81 atoms): 11 to 497 s each on 16 vCPUs (AMD EPYC).", "r²SCAN+rVV10 single point on a slab in our DFT code, with a search for lower electronic states, 2 runs (64 to 81 atoms): 66 to 142 s each on 16 vCPUs (AMD EPYC, Intel Xeon).", "optB88-vdW single point on a slab in our DFT code, with a search for lower electronic states, 2 runs (64 to 81 atoms): 23 to 74 s each on 16 vCPUs (AMD EPYC).", "RPBE single point on a slab in our DFT code, with a search for lower electronic states, 2 runs (64 to 81 atoms): 18 to 42 s each on 16 vCPUs (AMD EPYC, Intel Xeon).", "searches for saddles and their ends with a learned potential, and not DFT (81 atoms): 8 s on one shared H100.", "rev-vdW-DF2 force constants of an adsorbate by finite differences in our DFT code, 3 runs (81 atoms): 287 to 646 s each on 16 vCPUs (AMD EPYC, Intel Xeon)."]}